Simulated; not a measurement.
{"formula": "RhPd14Sn", "space_group": "Amm2", "property": "magnetic ground state among collinear orders", "method": {"name": "r²SCAN", "program": "dft", "known_error": "On metals with no moment on V to Ni or in an f shell in our tests, it told rightly whether a magnet has a net moment or is an antiferromagnet in 4 of 7, gave moments to 7 of 18 that have no magnetic order, and made weak magnets' moments several times too large. Its competing phases and elements may have used any of our builds. Put on one zero, their energies agreed within 0.13 meV per atom in nine of ten, but about one magnetic run in fifty ended in another state."}, "notes": ["The moments are spins alone, and a site's is that within a sphere whose radius is about 0.4 of its atom's shortest bond.", "A label such as Pd1 counts that element's sites, in the structure's order.", "The values with spin–orbit coupling rest on a further run, with no atom moved and the spins started along c. All the others leave it out.", "The magnetic orders were compared without spin–orbit coupling, which is strong on Rh, and can change which is lowest.", "r²SCAN can give a metal moments that are too large, or that the real one lacks, and can choose the wrong order."], "caution": "Some of these results are doubtful; see the notes after them.", "values": {"magnetic_order": "ferromagnetic", "kind_of_order_is_decided_in_this_method": true, "net_moment_μB_per_formula_unit": 4.71, "magnetisation_T": 0.23, "site_moments_μB": {"Rh": 0.94, "Pd1": 0.28, "Pd2": 0.34, "Pd3": 0.32, "Pd4": 0.24, "Pd5": 0.21, "Pd6": 0.37, "Pd7": 0.28}, "spin_polarisation_at_fermi_level_percent": -54, "with_spin_orbit": {"sizes_of_spin_moments_μB": {"Rh": 0.86, "Pd": {"from": 0.18, "to": 0.33}}, "net_spin_moment_μB_per_formula_unit": 4.16}, "without_it_on_the_same_k_points": {"sizes_of_spin_moments_μB": {"Rh": 0.9, "Pd": {"from": 0.2, "to": 0.36}}, "net_spin_moment_μB_per_formula_unit": 4.48}, "list_of_orders": [{"order": "parallel spins", "energy_meV_per_magnetic_atom": 0}, {"order": "spins opposed in half of the Pd6–Rh pairs at 4.82 Å and none of the Rh–Rh pairs at 5.55 Å (0.2 μB on only 2/3 of the Pd)", "energy_meV_per_magnetic_atom": 69}, {"order": "spins opposed in 2/3 of the Rh–Rh pairs at 5.55 Å (0.5 μB on Rh and 0.1 μB on Pd)", "energy_meV_per_magnetic_atom": 95}]}, "structure": {"cell": {"a": 9.091, "b": 5.551, "c": 9.617}, "sites": [["Rh", "2a", 0, 0, 0], ["Pd", "2b", 0.5, 0, 0.1663], ["Pd", "2b", 0.5, 0, 0.6669], ["Pd", "4c", 0.2495, 0, 0.8351], ["Pd", "4c", 0.2514, 0, 0.3341], ["Pd", "4d", 0, 0.2493, 0.7522], ["Pd", "4e", 0.5, 0.2498, 0.9166], ["Pd", "8f", 0.2484, 0.2489, 0.0837], ["Sn", "2a", 0, 0, 0.5005]], "relaxed_in": "r²SCAN", "starting_structure": "a calculated one from the Alexandria database"}, "ground_state": {"method": "r²SCAN", "program": "dft", "energy_above_hull_meV_per_atom": 43}, "notes_on_the_results": {"notes": ["By their coarse meshes of k-points, the list's energies can be several meV off.", "The polarisation is averaged over about 0.1 eV, and is negative since it favours the minority spin.", "This is the lowest state found from 16 collinear starts. The list's distances and energies, per Rh, are from rougher runs with fewer k-points, on the structure relaxed from parallel spins. With the two compared states relaxed and with the full k-points, the best other state lies 67 meV per Rh higher. Most of the moment lies outside the spheres of the atoms that count as magnetic, so these energies aren't couplings between those atoms' spins. The list leaves out further states, from +95 up."]}}